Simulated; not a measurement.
{"formula": "Sc6Cu5Zn", "space_group": "Cmmm", "property": "orbital make-up of the electronic states", "method": {"name": "r²SCAN, with Löwdin's projections of the states", "program": "our DFT code", "known_error": "In our tests on 61 crystals, our DFT code and VASP agreed within 0.05 eV on a centre and 1 point on a share nine times in ten, but another choice of orbitals often changes a share by 10 to 60% of itself, and typically moves a centre by 0.1 eV, or by 0.3 for an early metal's d and 0.7 for a metal's p."}, "notes": ["Our DFT code projects the states on free atoms' orbitals, made orthogonal by Löwdin's method, and our own script averages over energy, so counts and shares are approximate.", "A shell's centre is the mean energy of the middle 80% of its filled states, over all its element's atoms, and its marks are the means around their 10% and 90% points. Its count includes its share of the bonds, so a formally empty shell has one too.", "In our tests against measurement (in arXiv:1505.05245 and arXiv:2007.11150), r²SCAN put the d states of Zn and Cd 1.6 to 3.2 eV too high.", "Energies are from the Fermi level, and states are counted down to −12 eV, or −17 for Sc 3d and Zn 3d. A shell may have gaps between its marks, so its centre is a mean and needn't be a level. Weight in a distant band can pull a mark far out, and the centre too.", "Densities of states are of both spins, and are converged to about 5%, except beside narrow peaks and in dips. Those at the Fermi level are averaged over about 0.1 eV, so beside a steep edge they take in its tail.", "The rest of the states lies in shells that aren't named, such as most elements' outer s, or in no orbital, as between the atoms. Most metals' empty p shells aren't projected on, so their neighbours' counts and shares take in part of that weight.", "The d shell of Sc is wide enough to take in part of the neighbours' states, so its weight in the filled states and at the Fermi level can be too high."], "structure": {"cell": {"a": 4.601, "b": 13.808, "c": 6.499}, "sites": [["Sc", "4k", 0, 0, 0.2447], ["Sc", "8n", 0, 0.3311, 0.2482], ["Cu", "2b", 0.5, 0, 0], ["Cu", "4i", 0, 0.1664, 0], ["Cu", "4j", 0, 0.162, 0.5], ["Zn", "2c", 0.5, 0, 0.5]], "relaxed_in": "r²SCAN", "starting_structure": "a calculated one from the Alexandria database"}, "values": {"filled_shells": {"Sc 3d": {"electrons_per_atom": 2.0, "centre_eV": -1.86, "lower_mark_eV": -4.1, "upper_mark_eV": -0.3}, "Cu 3d": {"electrons_per_atom": 9.7, "centre_eV": -3.35, "lower_mark_eV": -3.8, "upper_mark_eV": -2.8}, "Zn 3d": {"electrons_per_atom": 9.9, "centre_eV": -7.34, "lower_mark_eV": -7.4, "upper_mark_eV": -7.3}}, "states_at_the_fermi_level_per_eV_per_atom": 0.61, "mean_states_per_eV_per_atom_in_ranges_from_the_fermi_level": {"−1.5 to 0 eV": 0.61, "−0.3 to 0 eV": 0.61, "0 to 0.3 eV": 0.68, "0 to 1.5 eV": 0.88}, "shares_at_the_fermi_level_percent": {"Sc 3d": 62, "Cu 3d": 7, "the rest": 31}, "states_at_the_fermi_level_per_eV_per_atom_of_its_element": {"Sc 3d": 0.76, "Cu 3d": 0.097, "Zn 3d": 0.014}}, "ground_state": {"method": "r²SCAN", "program": "our DFT code", "energy_above_hull_meV_per_atom": 3, "magnetic_order": "none"}, "notes_on_the_results": {"notes": ["Within 1.5 eV of the Fermi level the density of states, per eV and atom and averaged over about 0.1 eV, is highest (1.85) at +0.60 eV. It stays above half of that from +0.43 to +0.78 eV. Within 1.5 eV of the Fermi level it is lowest (0.13) at +1.00 eV."]}, "run_times": {"this_property": ["Our DFT code, r²SCAN single point with density of states (12 atoms, 384 k-points, 2,250-point k-mesh for the density of states): 50 s on 16 vCPUs (AMD EPYC)."]}}